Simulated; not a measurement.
{"formula": "Sr3Pd3In", "space_group": "Cmcm", "property": "orbital make-up of the electronic states", "method": {"name": "r²SCAN, with Löwdin's projections of the states", "program": "our DFT code", "known_error": "In our tests on 61 crystals, our DFT code and VASP agreed within 0.05 eV on a centre and 1 point on a share nine times in ten, but another choice of orbitals often changes a share by 10 to 60% of itself, and typically moves a centre by 0.1 eV, or by 0.3 for an early metal's d and 0.7 for a metal's p."}, "notes": ["Our DFT code projects the states on free atoms' orbitals, made orthogonal by Löwdin's method, and our own script averages over energy, so counts and shares are approximate.", "A shell's centre is the mean energy of the middle 80% of its filled states, over all its element's atoms, and its marks are the means around their 10% and 90% points. Its count includes its share of the bonds, so a formally empty shell has one too.", "Energies are from the Fermi level, and states are counted down to −12 eV, or −17 for In 5s and In 5p. A shell may have gaps between its marks, so its centre is a mean and needn't be a level. Weight in a distant band can pull a mark far out, and the centre too.", "Densities of states are of both spins, and are converged to about 5%, except beside narrow peaks and in dips. Those at the Fermi level are averaged over about 0.1 eV, so beside a steep edge they take in its tail.", "The rest of the states lies in shells that aren't named, such as most elements' outer s, or in no orbital, as between the atoms. Most metals' empty p shells aren't projected on, so their neighbours' counts and shares take in part of that weight.", "The empty d shell of Sr is projected on for the shares, and not for the counts.", "The d shell of Sr is wide enough to take in part of the neighbours' states, so its weight at the Fermi level can be too high.", "These states are calculated without spin–orbit coupling, which would split In 5p."], "values": {"filled_shells": {"Pd 4d": {"electrons_per_atom": 9.6, "centre_eV": -2.83, "lower_mark_eV": -3.6, "upper_mark_eV": -1.9}, "In 5s": {"electrons_per_atom": 1.5, "centre_eV": -5.61, "lower_mark_eV": -6.8, "upper_mark_eV": -1.2}, "In 5p": {"electrons_per_atom": 2.5, "centre_eV": -2.22, "lower_mark_eV": -4.0, "upper_mark_eV": -0.3}}, "states_at_the_fermi_level_per_eV_per_atom": 0.52, "mean_states_per_eV_per_atom_in_ranges_from_the_fermi_level": {"−1.5 to 0 eV": 0.39, "−0.3 to 0 eV": 0.48, "0 to 0.3 eV": 0.61, "0 to 1.5 eV": 0.63}, "shares_at_the_fermi_level_percent": {"Sr 4d": 35, "In 5p": 25, "Pd 4d": 19, "In 5s": 2, "the rest": 19}, "states_at_the_fermi_level_per_eV_per_atom_of_its_element": {"Sr 4d": 0.43, "Pd 4d": 0.23, "In 5s": 0.056, "In 5p": 0.93}}, "structure": {"cell": {"a": 4.492, "b": 11.33, "c": 14.557}, "sites": [["Sr", "4c", 0, 0.0105, 0.25], ["Sr", "8f", 0, 0.2887, 0.1058], ["Pd", "4c", 0, 0.7074, 0.25], ["Pd", "8f", 0, 0.4234, 0.5887], ["In", "4a", 0, 0, 0]], "relaxed_in": "r²SCAN", "starting_structure": "a calculated one from the Alexandria database"}, "ground_state": {"method": "r²SCAN", "program": "our DFT code", "energy_above_hull_meV_per_atom": 26, "magnetic_order": "none"}, "notes_on_the_results": {"notes": ["Within 1.5 eV of the Fermi level the density of states, per eV and atom and averaged over about 0.1 eV, is highest (0.86) at +1.45 eV. Within 1.5 eV of the Fermi level it is lowest (0.25) at −1.45 eV."]}, "run_times": {"this_property": ["Our DFT code, r²SCAN single point with density of states, 2 runs (14 atoms, 243 k-points, 1,280-point k-mesh for the density of states): 76 to 77 s each on 16 vCPUs (AMD EPYC).", "Of these, the runs added for the analysis of the shells (methods run: r²SCAN) used 21 vCPU-minutes.", "Of these, the runs added for the analysis of the Fermi level (methods run: r²SCAN) used 20 vCPU-minutes.", "A calculation may also rest on runs that weren't added for it."]}}